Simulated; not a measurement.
{"subject": "A step of wet etching: the Sn–O bond of Sn(CH₃)(OH)₂–OSn(OH)₂CH₃, attacked in water by HF₂⁻, with 3 further water molecules", "context": "The cluster is a free molecule that stands for one site of a tin-oxo resist, with no lattice to hold it. A metal starts with at most four neighbours here, fewer than it has in many solids, and so may react far more easily than its film. Its levels include its uptake of water, which is taken to be fast, so they aren't like for like with a nonmetal's. It can take up only the case's own few waters, which it shares with any second metal, so it may still have too few. The etchant is met in buffered and dilute HF. Clusters and etchants are crossed systematically, so this needn't be a workable etch, and one step's rate isn't a film's etch rate.", "cluster_smiles": "[CH3][Sn]([OH])([OH])[O:2][Sn:1]([CH3])([OH])[OH]", "etchant_smiles": "[F-:3].F", "numbered_atoms": "1 is the centre, 2 leaves it, and 3 or an atom like it attacks. Protons on N, O, S and halogens are free to move, so the names are of the starting forms.", "total_charge": -1, "method": {"search": "A learned potential (OrbMol-v2), with a correction for the solvent that we fitted to DFT, searched at random for the complexes, intermediates and saddles, with protons passing directly or by way of the other molecules. It kept only paths on which the named etchant breaks the named bond, though a water may bind the centre too, and which leave the cluster's other bonds whole. So an attack by another of the molecules, on another bond or on a capping group may be faster. It also left out structures with a further bridge to a metal, which can be much lower. Most of that search ran on a quicker network that we taught to copy the potential, which then refined the lowest. A second search tried more of the waters on each metal, and other ways of sharing them and their protons, at the minima and saddles of the likelier paths, and a third did so again at those that then seemed to decide the barrier. DFT converged those that seemed clearly lower, and ωB97M-V chose among them. B3LYP-D4 binds each of a metal's ligands about 10 kJ/mol more weakly than ωB97M-V. That, and its liking for H₃O⁺, were then allowed for in choosing those forms, the paths and the side wells. All structures are closed shells, so no path by way of radicals, or of the solid's own electrons and holes, was searched.", "structures_and_vibrations": "B3LYP-D4 in PySCF, in a C-PCM continuum of water with SMD's radii (but at least 2 Å for metals), then converged the lowest candidates, followed each saddle downhill to both its ends by relaxations in short steps, and gave the vibrations, by differences of its forces. Its basis is def2-SVP on H to F, and def2-TZVP on heavier atoms without the main groups' f functions, with diffuse functions on N, chalcogens and halogens. Every structure, vibration and energy here is from DFT or beyond. ", "energies": "Final energies are single points by PySCF, in the def2-TZVPD basis with density fitting, in SMD's continuum of water at 25 °C, with SMD18's radii for Br and I and at least 2 Å for each metal. Elements past Kr have def2's scalar-relativistic core potentials, and there is no other relativity, no spin–orbit coupling and no counterpoise correction. The second continuum is C-PCM, with 1.2 times the van der Waals radii (1.32 Å for H, and at least 2.4 Å for metals) and no surface tensions. The values in a vacuum are on the same structures. There most ions with two or more negative charges don't bind their last electrons, which only the basis holds in. CCSD(T) is a composite estimate of its basis limit in a vacuum, with ωB97M-V's solvation energy added: Hartree–Fock in quadruple zeta, MP2's correlation extrapolated from triple and quadruple zeta (both by PySCF), and Psi4's DLPNO-CCSD(T) less its local MP2 in triple zeta, with its normal cut-offs, but for a tight one on pairs and looser ones on triples. The bases are jun-cc-pV(n+d)Z for H, B to F and Al to Cl, cc-pwCVnZ for the d block, and aug-cc-pwCVnZ less its highest diffuse shell for the heavier p block, with core potentials from Cu on. The d block's outer cores and the heavier p block's d shells are correlated, and other cores are frozen. On 14 small reactions of ours, the local approximation was 0.014 eV (0.6% of their mean size) from canonical CCSD(T) on average, and at most 0.04 eV (3%), and bound every complex a little too weakly.", "charges_and_bond_orders": "Charges, Wiberg's bond orders (both in intrinsic atomic orbitals) and frontier levels are ωB97M-V's in SMD. Atoms are numbered by their lines in that point's own structure, and angles are in degrees.", "free_energies": "A free energy adds to each method's energy the zero-point and thermal terms of a rigid rotor and harmonic oscillator, with Grimme's free-rotor entropy for soft modes, at 1 mol/L. Each state is the lowest arrangement that was found for it, with no symmetry number or entropy of conformers, so values are for one bond. Changes of conformer and of hydrogen bonds, the moves of protons away from an intermediate's centre or within the reactants' and products' complexes, and a metal's uptake of water are all taken to be fast.", "barriers_and_rates": "The barrier is the largest rise in free energy along the path, from the separate reactants, their complex, or any intermediate that is reached before that rise's top. B3LYP-D4, with estimated thermal terms, judges which minima off the path are so reached. But where such a minimum seemed deep enough to raise the barrier, and its way in lay within about 30 kJ/mol of that top, ωB97M-V at 25 °C settles it for all methods. Every method's barrier is along the path that is lowest by ωB97M-V, which needn't be its own lowest. Rates are Eyring's, with no tunnelling or recrossing. The continuum is that of pure water at 25 °C at every temperature, which is a rough stand-in for a hot or concentrated bath, and its own entropy is counted in the energy. Bringing molecules together costs a gas's entropy here, so a barrier from the separate reactants probably grows too fast with temperature, by roughly 15 kJ/mol in 100 K, and these rates give no reliable activation energy."}, "known_errors": "These calculations missed their check against measurements, in every method. On 31 measured rates of molecules in water, ωB97M-V's barriers are 13 kJ/mol (17%) off on average, which is over a hundredfold in rate. It orders 49 of 53 clearly different pairs of molecules' rates rightly, but its differences are about as far off as the measured ones are large. Against 19 etch rates of Si, Ge and their compounds, each taken as one site's barrier, it's 27 kJ/mol (30%) off, and orders only 16 of 21 clear pairs rightly, so it doesn't predict selectivities. Its 22 activation energies are 30 kJ/mol (51%) too low on average. No molecule tested an oxidation, fluoride's attack on Si, or any bond of Si or Ge but Si–O, and nothing tested HfO₂, ZrO₂, a low-k film or any III–V compound but AlN. For metals, ωB97M-V's barriers are 15 kJ/mol (29%) too low on average for eight exchanges on dissolved Al and Ga. Against nine etch rates of metals' oxides they are 44 (54%) too low, and order only 8 of 14 clear pairs rightly. In our own tests, three new searches in place of the one, with an earlier and less thorough way of following them up, moved 102 barriers by 4 kJ/mol (6%) on average, 13 of them by over 10, and by at most 26. Converging and vibrating the structures again in a triple-zeta basis on every atom moved 21 smaller cases' barriers by 1.2 kJ/mol (1.4%) on average, and by at most 4. The forces leave out the grid's response. Adding it, on a finer grid, moved 34 structures' free energies by 0.3 kJ/mol on average (0.4% of a typical barrier), and by at most 3.", "separate_reactants": {"about": "The zero of every level is the cluster alone at 1 mol/L, and the etchant together with its waters at 1 mol/L, each in the continuum. Its metal has taken up no more water there, so the other levels include any that it then binds. The etchant's waters are arranged as in a further search, for forms with fewer hydrogen bonds, whose softer vibrations lower the free energy. ", "cluster": {"centre": "Sn6", "centre's_charge": 1.85, "centre's_neighbours": [{"atoms": "Sn6–O5", "group": "O(Sn), which leaves", "length_ang": 2.002, "bond_order": 0.67, "charge": -1.05, "hydrogen_bonds_accepted": 0}, {"atoms": "Sn6–C7", "group": "CH₃", "length_ang": 2.119, "bond_order": 0.88, "charge": -0.85, "angle_from_the_leaving_atom": 118}, {"atoms": "Sn6–O8", "group": "OH", "length_ang": 2.014, "bond_order": 0.66, "charge": -0.97, "hydrogen_bonds_accepted": 0, "angle_from_the_leaving_atom": 102}, {"atoms": "Sn6–O9", "group": "OH", "length_ang": 2.014, "bond_order": 0.66, "charge": -0.97, "hydrogen_bonds_accepted": 0, "angle_from_the_leaving_atom": 102}], "highest_filled_eV": -10.614, "lowest_empty_eV": 0.125}, "etchant_with_its_waters": {"molecules": "HF₂⁻ + 3 H₂O", "highest_filled_eV": -11.33, "imaginary_modes_counted_as_real_per_cm": ["52i"]}}, "mechanism": "binding first: the metal takes a new group, beside its waters or in place of one, and the bond breaks afterwards", "lowest_path_found": [{"point": "the reactants' complex", "molecules": "Sn₂C₂H₁₇O₈⁺ + 2 F⁻", "free_energy_at_25_C_kJ_per_mol": {"ωB97M-V": 6.8, "PBE0-D3(BJ)": 15.6, "r²SCAN-D4": -12.5, "LC-ωPBE-D3(BJ)": 11.8, "ωB97M-V in C-PCM": -12.0}, "energy_without_thermal_terms_by_ωB97M-V_kJ_per_mol": -90.2, "centre": "Sn6", "centre's_charge": 1.83, "centre's_neighbours": [{"atoms": "Sn6–O5", "group": "OH(Sn), which leaves", "length_ang": 2.163, "bond_order": 0.41, "charge": -0.87, "hydrogen_bonds_accepted": 0}, {"atoms": "Sn6–O4", "group": "OH₂", "length_ang": 2.289, "bond_order": 0.3, "charge": -0.77, "hydrogen_bonds_accepted": 0, "angle_from_the_leaving_atom": 84}, {"atoms": "Sn6–C7", "group": "CH₃", "length_ang": 2.14, "bond_order": 0.81, "charge": -0.88, "angle_from_the_leaving_atom": 169}, {"atoms": "Sn6–O8", "group": "OH₂", "length_ang": 2.29, "bond_order": 0.31, "charge": -0.78, "hydrogen_bonds_accepted": 0, "angle_from_the_leaving_atom": 78}, {"atoms": "Sn6–O9", "group": "OH", "length_ang": 2.081, "bond_order": 0.52, "charge": -0.91, "hydrogen_bonds_accepted": 1, "angle_from_the_leaving_atom": 84}, {"atoms": "Sn6–O12", "group": "OH", "length_ang": 2.05, "bond_order": 0.59, "charge": -0.98, "hydrogen_bonds_accepted": 0, "angle_from_the_leaving_atom": 86}]}, {"point": "saddle 1", "what": "Between the two ends of its descents, Sn6–F10 forms and H25 moves from F10 to F11.", "unstable_mode_per_cm": "74i", "that_mode_mostly_changes": ["Sn6–F10"], "free_energy_at_25_C_kJ_per_mol": {"ωB97M-V": 5.4, "PBE0-D3(BJ)": 20.5, "r²SCAN-D4": -10.4, "LC-ωPBE-D3(BJ)": 15.5, "ωB97M-V in C-PCM": -12.5}, "energy_without_thermal_terms_by_ωB97M-V_kJ_per_mol": -76.1, "note": "By ωB97M-V, with the thermal terms, it lies under a neighbouring minimum, and so is no barrier from that side.", "centre": "Sn6", "centre's_charge": 1.84, "centre's_neighbours": [{"atoms": "Sn6–O5", "group": "OH(Sn), which leaves", "length_ang": 2.258, "bond_order": 0.32, "charge": -0.87, "hydrogen_bonds_accepted": 0}, {"atoms": "Sn6–C7", "group": "CH₃", "length_ang": 2.132, "bond_order": 0.82, "charge": -0.86, "angle_from_the_leaving_atom": 89}, {"atoms": "Sn6–O8", "group": "OH", "length_ang": 2.047, "bond_order": 0.56, "charge": -0.88, "hydrogen_bonds_accepted": 1, "angle_from_the_leaving_atom": 86}, {"atoms": "Sn6–O9", "group": "OH", "length_ang": 2.047, "bond_order": 0.56, "charge": -0.89, "hydrogen_bonds_accepted": 1, "angle_from_the_leaving_atom": 83}, {"atoms": "Sn6–F10", "group": "FH", "length_ang": 2.781, "bond_order": 0.09, "charge": -0.62, "hydrogen_bonds_accepted": 0, "angle_from_the_leaving_atom": 81}, {"atoms": "Sn6–O12", "group": "OH", "length_ang": 2.074, "bond_order": 0.56, "charge": -0.99, "hydrogen_bonds_accepted": 0, "angle_from_the_leaving_atom": 175}], "other_changing_bonds": [{"atoms": "F10–H25", "length_ang": 1.136, "bond_order": 0.41}, {"atoms": "F11–H25", "length_ang": 1.15, "bond_order": 0.4}]}, {"point": "intermediate 1", "what": "an intermediate with the bond whole, and a new group other than water on the metal", "molecules": "Sn₂C₂H₁₃O₆F + F⁻ + 2 H₂O", "free_energy_at_25_C_kJ_per_mol": {"ωB97M-V": -32.5, "PBE0-D3(BJ)": -24.0, "r²SCAN-D4": -41.6, "LC-ωPBE-D3(BJ)": -28.7, "ωB97M-V in C-PCM": -40.3}, "energy_without_thermal_terms_by_ωB97M-V_kJ_per_mol": -112.2, "centre": "Sn6", "centre's_charge": 1.89, "centre's_neighbours": [{"atoms": "Sn6–O5", "group": "OH(Sn), which leaves", "length_ang": 2.225, "bond_order": 0.34, "charge": -0.89, "hydrogen_bonds_accepted": 0}, {"atoms": "Sn6–C7", "group": "CH₃", "length_ang": 2.125, "bond_order": 0.83, "charge": -0.87, "angle_from_the_leaving_atom": 91}, {"atoms": "Sn6–O8", "group": "OH", "length_ang": 2.005, "bond_order": 0.67, "charge": -0.96, "hydrogen_bonds_accepted": 0, "angle_from_the_leaving_atom": 87}, {"atoms": "Sn6–O9", "group": "OH", "length_ang": 2.031, "bond_order": 0.59, "charge": -0.9, "hydrogen_bonds_accepted": 1, "angle_from_the_leaving_atom": 86}, {"atoms": "Sn6–F11", "group": "F", "length_ang": 2.061, "bond_order": 0.42, "charge": -0.71, "hydrogen_bonds_accepted": 0, "angle_from_the_leaving_atom": 171}], "imaginary_modes_counted_as_real_per_cm": ["22i"]}, {"point": "saddle 2", "what": "Between the two ends of its descents, Sn6–F10 forms.", "unstable_mode_per_cm": "72i", "that_mode_mostly_changes": ["Sn6–F10"], "free_energy_at_25_C_kJ_per_mol": {"ωB97M-V": -12.3, "PBE0-D3(BJ)": 1.8, "r²SCAN-D4": -21.0, "LC-ωPBE-D3(BJ)": -5.1, "ωB97M-V in C-PCM": -18.9}, "energy_without_thermal_terms_by_ωB97M-V_kJ_per_mol": -94.1, "centre": "Sn6", "centre's_charge": 1.87, "centre's_neighbours": [{"atoms": "Sn6–O5", "group": "OH(Sn), which leaves", "length_ang": 2.259, "bond_order": 0.3, "charge": -0.87, "hydrogen_bonds_accepted": 0}, {"atoms": "Sn6–C7", "group": "CH₃", "length_ang": 2.126, "bond_order": 0.82, "charge": -0.86, "angle_from_the_leaving_atom": 96}, {"atoms": "Sn6–O8", "group": "OH", "length_ang": 2.006, "bond_order": 0.66, "charge": -0.94, "hydrogen_bonds_accepted": 0, "angle_from_the_leaving_atom": 87}, {"atoms": "Sn6–O9", "group": "OH", "length_ang": 2.047, "bond_order": 0.56, "charge": -0.89, "hydrogen_bonds_accepted": 1, "angle_from_the_leaving_atom": 83}, {"atoms": "Sn6–F10", "group": "F", "length_ang": 2.698, "bond_order": 0.1, "charge": -0.7, "hydrogen_bonds_accepted": 3, "angle_from_the_leaving_atom": 63}, {"atoms": "Sn6–F11", "group": "F", "length_ang": 2.075, "bond_order": 0.41, "charge": -0.72, "hydrogen_bonds_accepted": 0, "angle_from_the_leaving_atom": 170}]}, {"point": "intermediate 2", "what": "an intermediate with the bond whole, and a new group other than water on the metal", "molecules": "Sn₂C₂H₁₅O₇F₂⁻ + H₂O", "free_energy_at_25_C_kJ_per_mol": {"ωB97M-V": -56.1, "PBE0-D3(BJ)": -34.9, "r²SCAN-D4": -70.4, "LC-ωPBE-D3(BJ)": -46.6, "ωB97M-V in C-PCM": -76.3}, "energy_without_thermal_terms_by_ωB97M-V_kJ_per_mol": -141.0, "centre": "Sn6", "centre's_charge": 1.89, "centre's_neighbours": [{"atoms": "Sn6–O5", "group": "OH(Sn), which leaves", "length_ang": 2.214, "bond_order": 0.33, "charge": -0.86, "hydrogen_bonds_accepted": 0}, {"atoms": "Sn6–C7", "group": "CH₃", "length_ang": 2.144, "bond_order": 0.78, "charge": -0.89, "angle_from_the_leaving_atom": 91}, {"atoms": "Sn6–O8", "group": "OH", "length_ang": 2.075, "bond_order": 0.51, "charge": -0.88, "hydrogen_bonds_accepted": 1, "angle_from_the_leaving_atom": 86}, {"atoms": "Sn6–O9", "group": "OH", "length_ang": 2.106, "bond_order": 0.47, "charge": -0.92, "hydrogen_bonds_accepted": 1, "angle_from_the_leaving_atom": 87}, {"atoms": "Sn6–F10", "group": "F", "length_ang": 2.11, "bond_order": 0.36, "charge": -0.69, "hydrogen_bonds_accepted": 1, "angle_from_the_leaving_atom": 86}, {"atoms": "Sn6–F11", "group": "F", "length_ang": 2.068, "bond_order": 0.42, "charge": -0.72, "hydrogen_bonds_accepted": 0, "angle_from_the_leaving_atom": 173}]}, {"point": "saddle 3", "what": "Between the two ends of its descents, Sn6–O5 breaks.", "unstable_mode_per_cm": "66i", "that_mode_mostly_changes": ["O5–Sn6"], "free_energy_at_25_C_kJ_per_mol": {"ωB97M-V": -29.4, "PBE0-D3(BJ)": -12.1, "r²SCAN-D4": -36.5, "LC-ωPBE-D3(BJ)": -18.9, "ωB97M-V in C-PCM": -42.3}, "energy_without_thermal_terms_by_ωB97M-V_kJ_per_mol": -115.3, "centre": "Sn6", "centre's_charge": 1.89, "centre's_neighbours": [{"atoms": "Sn6–O5", "group": "OH(Sn), which leaves", "length_ang": 2.855, "bond_order": 0.09, "charge": -0.88, "hydrogen_bonds_accepted": 1}, {"atoms": "Sn6–C7", "group": "CH₃", "length_ang": 2.129, "bond_order": 0.82, "charge": -0.86, "angle_from_the_leaving_atom": 77}, {"atoms": "Sn6–O8", "group": "OH", "length_ang": 2.029, "bond_order": 0.62, "charge": -0.97, "hydrogen_bonds_accepted": 0, "angle_from_the_leaving_atom": 168}, {"atoms": "Sn6–O9", "group": "OH", "length_ang": 2.037, "bond_order": 0.58, "charge": -0.89, "hydrogen_bonds_accepted": 1, "angle_from_the_leaving_atom": 68}, {"atoms": "Sn6–F10", "group": "F", "length_ang": 2.106, "bond_order": 0.37, "charge": -0.69, "hydrogen_bonds_accepted": 1, "angle_from_the_leaving_atom": 92}, {"atoms": "Sn6–F11", "group": "F", "length_ang": 2.093, "bond_order": 0.37, "charge": -0.67, "hydrogen_bonds_accepted": 1, "angle_from_the_leaving_atom": 87}]}, {"point": "the products' complex", "molecules": "SnCH₈O₄ + SnCH₅O₂F₂⁻ + 2 H₂O", "free_energy_at_25_C_kJ_per_mol": {"ωB97M-V": -41.0, "PBE0-D3(BJ)": -28.5, "r²SCAN-D4": -51.7, "LC-ωPBE-D3(BJ)": -31.1, "ωB97M-V in C-PCM": -52.8}, "energy_without_thermal_terms_by_ωB97M-V_kJ_per_mol": -134.8, "centre": "Sn6", "centre's_charge": 1.91, "centre's_neighbours": [{"atoms": "Sn6–O5", "group": "OH(Sn), which leaves", "length_ang": 3.935, "bond_order": 0, "charge": -0.92, "hydrogen_bonds_accepted": 1}, {"atoms": "Sn6–C7", "group": "CH₃", "length_ang": 2.124, "bond_order": 0.84, "charge": -0.87}, {"atoms": "Sn6–O8", "group": "OH", "length_ang": 2.024, "bond_order": 0.61, "charge": -0.91, "hydrogen_bonds_accepted": 1}, {"atoms": "Sn6–O9", "group": "OH", "length_ang": 2.019, "bond_order": 0.62, "charge": -0.9, "hydrogen_bonds_accepted": 1}, {"atoms": "Sn6–F10", "group": "F", "length_ang": 2.087, "bond_order": 0.38, "charge": -0.67, "hydrogen_bonds_accepted": 1}, {"atoms": "Sn6–F11", "group": "F", "length_ang": 2.092, "bond_order": 0.38, "charge": -0.68, "hydrogen_bonds_accepted": 1}]}], "barrier": {"at_25_C_kJ_per_mol": {"ωB97M-V": 26.7, "PBE0-D3(BJ)": 25.8, "r²SCAN-D4": 33.9, "LC-ωPBE-D3(BJ)": 27.7, "ωB97M-V in C-PCM": 34.0}, "range_over_the_methods_kJ_per_mol": 8.2, "that_range_as_percent_of_ωB97M-V's_barrier": 31, "by_ωB97M-V_it_runs": "from intermediate 2 to saddle 3", "its_parts_by_ωB97M-V_kJ_per_mol": {"energy_in_a_vacuum": -29.1, "the_continuum": 54.8, "zero_point_energy": 1.9, "thermal_enthalpy": 0.3, "minus_T_times_entropy": -1.1}, "the_same_rise_by_the_structures'_B3LYP-D4_kJ_per_mol": 25.2}, "rates": [{"celsius": 25, "barrier_by_ωB97M-V_kJ_per_mol": 26.7, "log10_of_the_rate_per_second_with_1_mol_per_L_of_etchant": {"ωB97M-V": 8.1, "PBE0-D3(BJ)": 8.3, "r²SCAN-D4": 6.9, "LC-ωPBE-D3(BJ)": 7.9, "ωB97M-V in C-PCM": 6.8}}, {"celsius": 80, "barrier_by_ωB97M-V_kJ_per_mol": 26.8, "log10_of_the_rate_per_second_with_1_mol_per_L_of_etchant": {"ωB97M-V": 8.9, "PBE0-D3(BJ)": 7.8, "r²SCAN-D4": 7.8, "LC-ωPBE-D3(BJ)": 8.6, "ωB97M-V in C-PCM": 7.8}}], "another_path": {"mechanism": "binding first: the metal takes a new group, beside its waters or in place of one, and the bond breaks afterwards", "points": ["the reactants' complex", {"point": "saddle 4", "what": "Between the two ends of its descents, Sn6–F10 forms and H25 moves from F10 to F11.", "unstable_mode_per_cm": "66i", "that_mode_mostly_changes": ["Sn6–F10"], "free_energy_at_25_C_kJ_per_mol": {"ωB97M-V": 6.4, "PBE0-D3(BJ)": 16.3, "r²SCAN-D4": -3.1, "LC-ωPBE-D3(BJ)": 13.7, "ωB97M-V in C-PCM": -5.3}, "energy_without_thermal_terms_by_ωB97M-V_kJ_per_mol": -70.6, "note": "By ωB97M-V, with the thermal terms, it lies under a neighbouring minimum, and so is no barrier from that side.", "centre": "Sn6", "centre's_charge": 1.83, "centre's_neighbours": [{"atoms": "Sn6–O5", "group": "O(Sn), which leaves", "length_ang": 1.998, "bond_order": 0.64, "charge": -1.01, "hydrogen_bonds_accepted": 1}, {"atoms": "Sn6–C7", "group": "CH₃", "length_ang": 2.123, "bond_order": 0.85, "charge": -0.86, "angle_from_the_leaving_atom": 117}, {"atoms": "Sn6–O8", "group": "OH", "length_ang": 2.014, "bond_order": 0.65, "charge": -0.95, "hydrogen_bonds_accepted": 0, "angle_from_the_leaving_atom": 108}, {"atoms": "Sn6–O9", "group": "OH", "length_ang": 2.034, "bond_order": 0.61, "charge": -0.97, "hydrogen_bonds_accepted": 1, "angle_from_the_leaving_atom": 100}, {"atoms": "Sn6–F10", "group": "FH", "length_ang": 2.574, "bond_order": 0.13, "charge": -0.6, "hydrogen_bonds_accepted": 1, "angle_from_the_leaving_atom": 79}], "other_changing_bonds": [{"atoms": "F10–H25", "length_ang": 1.141, "bond_order": 0.41}, {"atoms": "F11–H25", "length_ang": 1.142, "bond_order": 0.41}]}, {"point": "intermediate 3", "what": "an intermediate with the bond whole, and a new group other than water on the metal", "molecules": "Sn₂C₂H₁₃O₆F + F⁻ + 2 H₂O", "free_energy_at_25_C_kJ_per_mol": {"ωB97M-V": -20.4, "PBE0-D3(BJ)": -12.7, "r²SCAN-D4": -32.4, "LC-ωPBE-D3(BJ)": -15.0, "ωB97M-V in C-PCM": -35.1}, "energy_without_thermal_terms_by_ωB97M-V_kJ_per_mol": -114.1, "centre": "Sn6", "centre's_charge": 1.88, "centre's_neighbours": [{"atoms": "Sn6–O5", "group": "O(Sn), which leaves", "length_ang": 1.985, "bond_order": 0.67, "charge": -1.01, "hydrogen_bonds_accepted": 1}, {"atoms": "Sn6–C7", "group": "CH₃", "length_ang": 2.123, "bond_order": 0.85, "charge": -0.85, "angle_from_the_leaving_atom": 125}, {"atoms": "Sn6–O9", "group": "OH", "length_ang": 2.03, "bond_order": 0.6, "charge": -0.91, "hydrogen_bonds_accepted": 1, "angle_from_the_leaving_atom": 106}, {"atoms": "Sn6–F10", "group": "F", "length_ang": 2.057, "bond_order": 0.43, "charge": -0.7, "hydrogen_bonds_accepted": 0, "angle_from_the_leaving_atom": 93}, {"atoms": "Sn6–O12", "group": "OH₂", "length_ang": 2.291, "bond_order": 0.28, "charge": -0.76, "hydrogen_bonds_accepted": 0, "angle_from_the_leaving_atom": 86}]}, {"point": "saddle 5", "what": "Between the two ends of its descents, Sn6–F10 forms.", "unstable_mode_per_cm": "54i", "that_mode_mostly_changes": ["Sn6–F10"], "free_energy_at_25_C_kJ_per_mol": {"ωB97M-V": -9.6, "PBE0-D3(BJ)": 4.2, "r²SCAN-D4": -23.0, "LC-ωPBE-D3(BJ)": 1.2, "ωB97M-V in C-PCM": -20.5}, "energy_without_thermal_terms_by_ωB97M-V_kJ_per_mol": -105.8, "centre": "Sn6", "centre's_charge": 1.84, "centre's_neighbours": [{"atoms": "Sn6–O5", "group": "O(Sn), which leaves", "length_ang": 1.979, "bond_order": 0.69, "charge": -1.03, "hydrogen_bonds_accepted": 0}, {"atoms": "Sn6–C7", "group": "CH₃", "length_ang": 2.128, "bond_order": 0.83, "charge": -0.85, "angle_from_the_leaving_atom": 150}, {"atoms": "Sn6–O8", "group": "OH₂", "length_ang": 2.337, "bond_order": 0.27, "charge": -0.76, "hydrogen_bonds_accepted": 0, "angle_from_the_leaving_atom": 87}, {"atoms": "Sn6–F10", "group": "F", "length_ang": 2.785, "bond_order": 0.09, "charge": -0.67, "hydrogen_bonds_accepted": 3, "angle_from_the_leaving_atom": 75}, {"atoms": "Sn6–F11", "group": "F", "length_ang": 2.076, "bond_order": 0.4, "charge": -0.68, "hydrogen_bonds_accepted": 1, "angle_from_the_leaving_atom": 89}, {"atoms": "Sn6–O14", "group": "OH", "length_ang": 2.037, "bond_order": 0.6, "charge": -0.97, "hydrogen_bonds_accepted": 0, "angle_from_the_leaving_atom": 100}], "other_imaginary_modes_counted_as_real_per_cm": ["8i"]}, {"point": "intermediate 4", "what": "an intermediate with the bond whole, and a new group other than water on the metal", "molecules": "Sn₂C₂H₁₁O₅F₂⁻ + 3 H₂O", "free_energy_at_25_C_kJ_per_mol": {"ωB97M-V": -42.6, "PBE0-D3(BJ)": -32.0, "r²SCAN-D4": -54.1, "LC-ωPBE-D3(BJ)": -33.6, "ωB97M-V in C-PCM": -62.4}, "energy_without_thermal_terms_by_ωB97M-V_kJ_per_mol": -135.6, "centre": "Sn6", "centre's_charge": 1.89, "centre's_neighbours": [{"atoms": "Sn6–O5", "group": "O(Sn), which leaves", "length_ang": 1.98, "bond_order": 0.69, "charge": -1.04, "hydrogen_bonds_accepted": 0}, {"atoms": "Sn6–C7", "group": "CH₃", "length_ang": 2.127, "bond_order": 0.83, "charge": -0.87, "angle_from_the_leaving_atom": 124}, {"atoms": "Sn6–O8", "group": "OH", "length_ang": 2.031, "bond_order": 0.6, "charge": -0.91, "hydrogen_bonds_accepted": 1, "angle_from_the_leaving_atom": 112}, {"atoms": "Sn6–F10", "group": "F", "length_ang": 2.108, "bond_order": 0.36, "charge": -0.68, "hydrogen_bonds_accepted": 1, "angle_from_the_leaving_atom": 92}, {"atoms": "Sn6–F11", "group": "F", "length_ang": 2.109, "bond_order": 0.36, "charge": -0.68, "hydrogen_bonds_accepted": 1, "angle_from_the_leaving_atom": 87}]}, {"point": "saddle 6", "what": "Between the two ends of its descents, H23 moves from O8 to O13 and H25 moves from O13 to O5.", "unstable_mode_per_cm": "530i", "that_mode_mostly_changes": ["O13–H25", "O5–H25", "O13–H23", "O8–H23"], "free_energy_at_25_C_kJ_per_mol": {"ωB97M-V": -11.9, "PBE0-D3(BJ)": -4.0, "r²SCAN-D4": -35.6, "LC-ωPBE-D3(BJ)": -8.1, "ωB97M-V in C-PCM": -31.9}, "energy_without_thermal_terms_by_ωB97M-V_kJ_per_mol": -86.8, "centre": "Sn6", "centre's_charge": 1.89, "centre's_neighbours": [{"atoms": "Sn6–O5", "group": "OH(Sn), which leaves", "length_ang": 2.152, "bond_order": 0.4, "charge": -0.93, "hydrogen_bonds_accepted": 0}, {"atoms": "Sn6–C7", "group": "CH₃", "length_ang": 2.14, "bond_order": 0.79, "charge": -0.87, "angle_from_the_leaving_atom": 96}, {"atoms": "Sn6–O8", "group": "OH₂", "length_ang": 2.256, "bond_order": 0.32, "charge": -0.79, "hydrogen_bonds_accepted": 0, "angle_from_the_leaving_atom": 84}, {"atoms": "Sn6–O9", "group": "OH", "length_ang": 2.047, "bond_order": 0.56, "charge": -0.9, "hydrogen_bonds_accepted": 1, "angle_from_the_leaving_atom": 83}, {"atoms": "Sn6–F10", "group": "F", "length_ang": 2.103, "bond_order": 0.37, "charge": -0.67, "hydrogen_bonds_accepted": 1, "angle_from_the_leaving_atom": 93}, {"atoms": "Sn6–F11", "group": "F", "length_ang": 2.07, "bond_order": 0.41, "charge": -0.71, "hydrogen_bonds_accepted": 0, "angle_from_the_leaving_atom": 167}], "other_changing_bonds": [{"atoms": "O5–H25", "length_ang": 1.119, "bond_order": 0.52}, {"atoms": "O8–H23", "length_ang": 1.1, "bond_order": 0.55}, {"atoms": "O13–H23", "length_ang": 1.37, "bond_order": 0.3}, {"atoms": "O13–H25", "length_ang": 1.33, "bond_order": 0.33}]}, "intermediate 2", "saddle 3", "the products' complex"], "barrier_at_25_C_kJ_per_mol": {"ωB97M-V": 30.8, "PBE0-D3(BJ)": 28.0, "r²SCAN-D4": 33.9, "LC-ωPBE-D3(BJ)": 27.7, "ωB97M-V in C-PCM": 34.0}}, "ways_into_side_wells": [{"from": "intermediate 1", "to": "intermediate 3", "point": "saddle 7", "what": "Between the two ends of its descents, H25 moves from O5 to O12 and H26 moves from O12 to F11.", "unstable_mode_per_cm": "451i", "that_mode_mostly_changes": ["O5–H25", "F11–H26", "O12–H25", "O12–H26"], "free_energy_at_25_C_kJ_per_mol": {"ωB97M-V": -2.4, "PBE0-D3(BJ)": 1.8, "r²SCAN-D4": -21.1, "LC-ωPBE-D3(BJ)": -3.6, "ωB97M-V in C-PCM": -10.2}, "energy_without_thermal_terms_by_ωB97M-V_kJ_per_mol": -73.7, "centre": "Sn6", "centre's_charge": 1.87, "centre's_neighbours": [{"atoms": "Sn6–O5", "group": "O(Sn), which leaves", "length_ang": 2.135, "bond_order": 0.43, "charge": -0.95, "hydrogen_bonds_accepted": 2}, {"atoms": "Sn6–C7", "group": "CH₃", "length_ang": 2.132, "bond_order": 0.81, "charge": -0.88, "angle_from_the_leaving_atom": 99}, {"atoms": "Sn6–O8", "group": "OH", "length_ang": 2.019, "bond_order": 0.64, "charge": -0.95, "hydrogen_bonds_accepted": 0, "angle_from_the_leaving_atom": 88}, {"atoms": "Sn6–O9", "group": "OH", "length_ang": 2.039, "bond_order": 0.58, "charge": -0.9, "hydrogen_bonds_accepted": 1, "angle_from_the_leaving_atom": 86}, {"atoms": "Sn6–F10", "group": "F", "length_ang": 2.082, "bond_order": 0.4, "charge": -0.72, "hydrogen_bonds_accepted": 0, "angle_from_the_leaving_atom": 167}], "other_changing_bonds": [{"atoms": "O5–H25", "length_ang": 1.333, "bond_order": 0.32}, {"atoms": "F11–H26", "length_ang": 1.232, "bond_order": 0.33}, {"atoms": "O12–H25", "length_ang": 1.117, "bond_order": 0.52}, {"atoms": "O12–H26", "length_ang": 1.129, "bond_order": 0.5}]}], "net_reaction": {"about": "That bond's reaction with the neutral reagent, between separate molecules in the continuum with no explicit water, each at 1 mol/L but for water, which is pure. Against eight measured equilibria, ωB97M-V's net reactions are 28 kJ/mol (109%) too favourable for the four in which HF replaces a borate's OH, and 6 (47%) off on average for the rest. Against the NBS tables (Wagman et al., J. Phys. Chem. Ref. Data 11, Suppl. 2, 1982), ωB97M-V in SMD hydrates a lone HF 14 kJ/mol (43%) too weakly, and a water 4 kJ/mol (16%) too strongly, which by itself makes the side with HF too high.", "smiles": "F + [CH3][Sn]([OH])([OH])[O][Sn]([CH3])([OH])[OH] >> [CH3][Sn]([OH])([OH])[F] + [CH3][Sn]([OH])([OH])[OH]", "free_energy_at_25_C_kJ_per_mol": {"ωB97M-V": -47.1, "PBE0-D3(BJ)": -45.8, "r²SCAN-D4": -46.9, "LC-ωPBE-D3(BJ)": -49.8, "CCSD(T)": -39.0, "ωB97M-V in C-PCM": -39.1}, "energy_without_thermal_terms_by_ωB97M-V_kJ_per_mol": -20.6}, "other_saddles_or_held_points": {"about": "These are the structures' own B3LYP-D4 energies, with no thermal terms, above the reactants' complex. None is on the paths above.", "list": [{"between": ["the products' complex", "intermediate 1"], "is_a_saddle": true, "energy_kJ_per_mol": -3.8, "changing_bonds_ang": ["O–Sn 2.83"]}, {"between": ["an intermediate with the bond whole, and a new group other than water on the metal", "a side reaction's product"], "is_a_saddle": true, "energy_kJ_per_mol": 23.6, "changing_bonds_ang": ["Sn–O 3.42"]}, {"between": ["intermediate 2", "an intermediate with the bond whole, and a new group other than water on the metal"], "is_a_saddle": true, "energy_kJ_per_mol": 28.7, "changing_bonds_ang": ["O–H 1.31", "O–H 1.37", "O–H 1.09", "O–H 1.13"]}]}, "starts_in_the_search": 9248, "series": ["Sn(OH)–OSn(OH)₂CH₃, with OH or CH₃ on the centre, in which what changes is the number of CH₃ groups on the centre", "Sn(CH₃)(OH)₂–OSn(OH)₂CH₃ with each etchant"], "structures_ang": {"the separate cluster": ["C 0.478 3.279 -1.339", "Sn 0.606 1.478 -0.224", "O 2.333 0.437 -0.178", "O 0.247 1.536 1.766", "O -0.559 -0.029 -0.794", "Sn -0.592 -1.748 0.231", "C -1.932 -3.265 -0.394", "O 1.352 -2.274 0.199", "O -0.909 -1.100 2.112", "H 0.717 3.039 -2.384", "H 1.204 3.986 -0.918", "H -0.548 3.657 -1.242", "H 3.039 0.895 0.306", "H -0.329 2.275 2.018", "H -1.854 -4.095 0.322", "H -2.945 -2.843 -0.394", "H -1.639 -3.589 -1.401", "H 1.882 -1.450 0.131", "H -0.551 -0.188 2.183"], "the reactants' complex": ["C 0.366 -3.913 0.901", "Sn 0.570 -1.801 0.876", "O 2.504 -1.464 0.363", "O 0.745 1.654 0.994", "O -0.167 -0.659 -0.668", "Sn -0.775 1.417 -0.701", "C -0.970 3.547 -0.756", "O 1.113 1.471 -1.997", "O -2.158 0.797 0.724", "F 0.998 -0.901 -2.849", "F 2.911 1.223 -0.202", "O -1.896 0.914 -2.342", "O -1.720 -1.625 1.498", "O 0.686 -0.564 2.480", "H -0.369 -4.189 0.133", "H 1.347 -4.355 0.682", "H 0.012 -4.210 1.897", "H 2.670 -0.515 0.158", "H 1.678 1.538 0.606", "H 0.033 3.992 -0.799", "H -1.490 3.876 0.155", "H -1.550 3.826 -1.646", "H 1.136 0.581 -2.481", "H -2.251 1.441 1.443", "H 1.908 1.426 -1.379", "H 0.675 0.929 1.676", "H -1.940 -0.047 -2.462", "H -0.108 -0.630 3.035", "H 0.318 -0.861 -1.554", "H -1.984 -0.678 1.230", "H -2.291 -2.220 0.986"], "saddle 1": ["C 0.938 -3.520 1.570", "Sn 0.832 -1.798 0.303", "O 2.726 -1.037 0.580", "O 0.096 -0.601 2.160", "O 0.283 -0.035 -0.718", "Sn -1.144 1.704 -0.521", "C -0.720 2.242 -2.540", "O -0.517 1.791 1.425", "O -2.534 0.210 -0.358", "F 1.265 3.063 -0.236", "F 2.649 1.397 -0.966", "O -2.489 3.242 -0.167", "O -1.447 -2.069 0.087", "O 1.098 -2.719 -1.524", "H 1.371 -4.351 0.996", "H -0.070 -3.785 1.917", "H 1.580 -3.281 2.429", "H 2.849 -0.191 0.111", "H 0.775 -0.567 2.852", "H 0.292 1.915 -2.805", "H -1.464 1.735 -3.170", "H -0.817 3.331 -2.634", "H 0.291 2.334 1.414", "H -3.314 0.485 0.149", "H 1.984 2.259 -0.596", "H -2.740 3.280 0.768", "H 1.124 0.365 -1.023", "H -1.945 -1.189 -0.047", "H -1.839 -2.492 0.867", "H 1.003 -2.082 -2.248", "H -0.119 0.366 1.923"], "intermediate 1": ["C -0.619 -3.017 0.322", "Sn 0.313 -1.259 1.078", "O -0.488 -0.952 2.940", "O 2.111 -1.021 1.932", "O -0.305 0.569 0.371", "Sn 0.836 2.463 0.125", "C 0.728 2.850 2.212", "O -0.481 2.926 -1.316", "O 2.330 1.310 -0.627", "F -1.772 0.549 -1.735", "F 1.892 4.143 -0.432", "O -3.612 -1.034 -0.695", "O -0.185 -1.134 -2.929", "O 1.605 -1.204 -0.902", "H 0.110 -3.837 0.374", "H -1.497 -3.236 0.943", "H -0.908 -2.825 -0.720", "H -1.447 -1.093 2.928", "H 2.820 -1.072 1.274", "H -0.323 3.033 2.472", "H 1.094 1.951 2.726", "H 1.349 3.722 2.452", "H -0.836 -0.498 -2.521", "H 2.983 1.837 -1.114", "H -0.906 0.470 -0.427", "H -2.926 -0.442 -1.095", "H -3.137 -1.851 -0.487", "H 1.982 -0.277 -0.919", "H -0.665 -1.973 -3.004", "H -1.031 2.143 -1.547", "H 0.982 -1.240 -1.679"], "saddle 2": ["C -0.344 -4.033 -0.392", "Sn 0.131 -2.129 0.432", "O -1.331 -1.795 1.839", "O 1.504 -1.619 1.798", "O -0.338 -0.437 -0.637", "Sn 0.722 1.540 -0.908", "C 0.934 1.955 1.166", "O -0.442 1.838 -2.515", "O 2.178 0.366 -1.741", "F -1.883 1.651 -0.215", "F 1.813 3.210 -1.483", "O -1.883 4.263 -0.058", "O -2.396 0.712 2.215", "O 1.999 -2.071 -0.988", "H 0.518 -4.696 -0.242", "H -1.232 -4.419 0.123", "H -0.540 -3.893 -1.464", "H -2.011 -0.192 2.119", "H 2.392 -1.618 1.407", "H 0.531 2.958 1.358", "H 0.387 1.196 1.735", "H 2.009 1.920 1.391", "H -2.228 1.123 1.331", "H 3.042 0.805 -1.746", "H -1.208 -0.062 -0.378", "H -1.040 4.514 -0.463", "H -1.895 3.270 -0.113", "H 2.155 -1.120 -1.322", "H -2.082 -2.394 1.704", "H -1.352 1.778 -2.174", "H 1.889 -2.622 -1.780"], "intermediate 2": ["C 0.437 -3.625 -0.603", "Sn 0.309 -1.690 0.316", "O -1.288 -1.850 1.627", "O 1.796 -1.717 1.747", "O 0.228 0.361 0.745", "Sn -0.030 2.325 -0.244", "C 1.423 3.214 1.057", "O -1.527 1.417 -1.359", "O 1.273 1.612 -1.738", "F -1.618 2.647 1.107", "F -0.477 4.062 -1.271", "O -2.952 0.349 1.801", "O -1.211 -1.092 -1.283", "O 1.807 -0.833 -1.201", "H 1.230 -4.201 -0.106", "H -0.531 -4.131 -0.481", "H 0.668 -3.503 -1.670", "H -1.798 -2.656 1.456", "H 2.091 -2.627 1.903", "H 1.224 4.292 1.134", "H 1.349 2.747 2.049", "H 2.424 3.044 0.637", "H -2.388 1.633 -0.971", "H 0.853 1.634 -2.611", "H 0.343 0.489 1.699", "H -2.329 -0.413 1.711", "H -2.435 1.146 1.552", "H 1.610 0.147 -1.460", "H -0.941 -1.373 -2.172", "H -1.372 -0.072 -1.340", "H 1.833 -1.337 -2.030"], "saddle 3": ["C -0.548 -0.146 -3.811", "Sn 0.129 0.723 -1.992", "O -0.619 -3.164 -0.769", "O -0.618 2.634 -2.124", "O -0.845 0.385 -0.242", "Sn 0.528 -0.227 2.185", "C 1.108 1.789 1.824", "O 1.459 -1.053 3.788", "O -0.610 -1.791 1.546", "F -1.154 0.285 3.344", "F 2.012 -1.091 0.988", "O 1.199 -1.301 -1.497", "O -2.666 1.588 1.442", "O 2.033 1.318 -1.678", "H 0.329 -0.435 -4.405", "H -1.156 0.593 -4.349", "H -1.147 -1.033 -3.563", "H -0.632 -2.754 0.137", "H -0.496 3.124 -1.297", "H 1.668 1.825 0.882", "H 0.200 2.401 1.762", "H 1.735 2.107 2.668", "H 0.540 -2.035 -1.375", "H -1.453 -1.788 2.026", "H 2.070 2.287 -1.692", "H 1.614 -1.221 -0.598", "H -2.079 1.254 0.725", "H -1.065 -0.555 -0.125", "H -0.254 -4.053 -0.645", "H 0.971 -0.860 4.603", "H -2.254 1.195 2.240"], "the products' complex": ["C -2.578 -3.137 1.210", "Sn -0.817 -1.999 0.853", "O 0.230 -2.015 -0.866", "O -2.356 -0.623 -0.469", "O -0.376 -0.303 1.842", "Sn 0.269 2.208 -1.118", "C 0.337 3.951 -2.331", "O -0.724 2.152 0.645", "O 1.049 0.441 -1.706", "F -1.494 1.401 -1.890", "F 2.028 2.494 -0.023", "O 0.529 -3.139 1.903", "O 2.300 0.329 1.650", "O 2.898 -1.923 0.102", "H -2.356 -3.880 1.987", "H -2.863 -3.634 0.272", "H -3.376 -2.457 1.536", "H 0.388 -1.096 -1.200", "H -2.015 0.138 -1.010", "H 0.658 3.652 -3.338", "H -0.671 4.385 -2.362", "H 1.054 4.656 -1.890", "H -3.062 -0.251 0.082", "H 1.965 0.361 -1.394", "H -0.647 0.518 1.364", "H 1.439 -2.897 1.666", "H -0.217 2.625 1.324", "H 2.765 -1.109 0.642", "H 1.348 0.082 1.769", "H 2.269 1.125 1.076", "H 2.023 -2.052 -0.327"], "saddle 4": ["C 1.769 -3.204 0.719", "Sn 0.454 -1.542 0.853", "O 0.253 -0.452 2.551", "O -1.403 -2.371 1.065", "O 0.010 -0.440 -0.749", "Sn -1.319 1.050 -0.823", "C -2.165 1.502 -2.716", "O -0.793 2.408 0.569", "O -2.826 0.233 0.272", "F 0.714 2.175 -1.931", "F 2.081 2.295 -0.110", "O -2.201 0.565 3.018", "O 2.517 -0.171 0.787", "O 1.673 -0.378 -2.849", "H 1.177 -4.121 0.842", "H 2.523 -3.116 1.512", "H 2.247 -3.181 -0.269", "H 1.011 0.137 2.692", "H -2.061 -1.693 0.821", "H -2.188 2.594 -2.834", "H -1.532 1.045 -3.487", "H -3.181 1.085 -2.743", "H 0.170 2.550 0.559", "H -2.682 0.385 1.233", "H 1.440 2.249 -1.054", "H -2.653 -0.089 3.570", "H -1.285 0.201 2.890", "H 3.176 -0.552 0.186", "H 2.358 0.747 0.449", "H 1.637 0.587 -2.960", "H 1.078 -0.501 -2.062"], "intermediate 3": ["C -0.329 -2.348 2.531", "Sn -0.633 -0.384 1.772", "O -2.453 0.515 1.704", "O -0.006 0.746 3.377", "O 0.644 0.482 0.485", "Sn 1.764 -0.429 -0.877", "C 3.397 0.461 -1.900", "O -0.076 3.069 0.056", "O 0.787 -2.140 -1.367", "F 2.823 -1.476 0.541", "F -2.084 0.230 -2.052", "O 0.357 0.519 -2.417", "O -2.721 2.216 -0.437", "O -1.548 -1.413 -0.145", "H 0.212 -2.275 3.483", "H -1.310 -2.820 2.676", "H 0.258 -2.911 1.793", "H -2.688 1.665 0.383", "H 0.013 1.691 3.160", "H 3.308 1.549 -1.787", "H 4.330 0.094 -1.455", "H 3.327 0.178 -2.959", "H -1.022 2.906 -0.157", "H 1.219 -2.899 -0.943", "H -2.525 1.546 -1.138", "H -0.654 0.397 -2.287", "H 0.552 0.267 -3.333", "H -0.790 -1.875 -0.587", "H 0.265 2.154 0.213", "H -2.569 1.039 2.513", "H -1.846 -0.759 -0.846"], "saddle 5": ["C -2.376 2.230 2.303", "Sn -0.966 0.804 1.596", "O 0.838 0.949 2.615", "O -1.134 -1.093 2.331", "O -0.023 1.303 -0.082", "Sn 1.423 0.476 -1.151", "C 2.182 -1.188 -2.240", "O 2.175 -0.512 0.828", "O 0.452 -2.598 0.697", "F -0.704 -1.313 -1.337", "F 0.747 1.534 -2.804", "O -1.261 -0.148 -3.668", "O -2.474 -0.160 0.042", "O 2.879 1.880 -0.908", "H -3.263 1.687 2.655", "H -1.919 2.800 3.124", "H -2.637 2.896 1.469", "H 0.780 0.580 3.510", "H 0.047 -2.249 -0.136", "H 3.234 -0.965 -2.464", "H 2.099 -2.087 -1.619", "H 1.600 -1.294 -3.163", "H 1.807 0.015 1.598", "H -0.116 -2.176 1.388", "H -1.826 -0.651 -0.571", "H -2.023 -1.441 2.155", "H -0.599 0.564 -3.555", "H 3.400 1.697 -0.112", "H -2.896 0.516 -0.513", "H 1.683 -1.379 0.858", "H -1.128 -0.677 -2.845"], "intermediate 4": ["C 1.406 -2.113 -2.695", "Sn -0.148 -1.427 -1.411", "O -1.954 -0.743 -2.057", "O -0.913 -3.257 -0.831", "O 0.083 -0.765 0.449", "Sn 1.341 0.460 1.364", "C 3.055 -0.191 2.443", "O 0.774 2.402 1.184", "O 0.454 0.739 -2.144", "F 2.410 0.828 -0.416", "F 0.031 0.404 3.016", "O -3.047 1.026 -0.272", "O -2.537 0.223 2.348", "O -0.953 2.675 -0.923", "H 1.138 -1.853 -3.728", "H 1.500 -3.200 -2.581", "H 2.339 -1.609 -2.409", "H -2.565 -1.493 -2.135", "H -1.618 -3.156 -0.173", "H 3.646 0.696 2.711", "H 2.725 -0.720 3.346", "H 3.639 -0.854 1.791", "H -3.026 0.774 2.977", "H 1.307 0.881 -1.661", "H -0.137 1.457 -1.774", "H -2.853 0.714 0.642", "H -2.686 0.330 -0.876", "H 0.285 2.664 1.981", "H -1.588 0.306 2.615", "H -0.351 2.638 -0.137", "H -1.754 2.166 -0.644"], "saddle 6": ["C 2.392 -2.157 -0.884", "Sn 0.568 -1.911 0.176", "O -0.708 -3.065 -0.958", "O 0.093 -2.799 1.927", "O -0.536 -0.232 -0.025", "Sn -0.027 1.800 -0.517", "C 0.661 1.387 -2.500", "O -2.204 1.962 -1.083", "O -0.714 2.172 1.375", "F 1.903 1.623 0.299", "F 0.146 3.857 -0.671", "O -0.016 0.545 3.364", "O -2.944 -0.275 -0.390", "O 1.771 -0.586 1.696", "H 2.200 -2.763 -1.779", "H 2.755 -1.159 -1.163", "H 3.116 -2.654 -0.224", "H -1.636 -2.874 -0.747", "H -0.538 -3.516 1.756", "H 1.069 0.367 -2.509", "H -0.183 1.465 -3.198", "H 1.443 2.112 -2.763", "H -2.656 1.000 -0.801", "H -0.628 3.118 1.569", "H -1.641 -0.365 -0.137", "H -0.772 -0.040 3.519", "H -0.316 1.174 2.645", "H 1.146 -0.266 2.404", "H -3.414 -0.227 0.455", "H -2.324 2.057 -2.041", "H 1.993 0.249 1.206"], "saddle 7": ["C -1.175 -2.745 1.494", "Sn -1.134 -0.710 0.880", "O -0.944 0.183 2.730", "O -2.718 0.406 0.309", "O 0.531 0.105 0.067", "Sn 0.527 1.819 -1.205", "C -0.454 3.196 0.094", "O 2.533 1.643 -1.358", "O -0.444 0.627 -2.544", "F 0.699 3.181 -2.770", "F 0.417 -3.199 -1.825", "O 1.935 -1.690 -0.831", "O 2.336 0.648 2.052", "O -1.495 -1.472 -1.331", "H -1.189 -2.777 2.591", "H -2.074 -3.219 1.078", "H -0.273 -3.235 1.103", "H -0.816 1.141 2.660", "H -2.928 1.044 1.009", "H 0.088 4.150 0.063", "H -0.458 2.783 1.110", "H -1.483 3.331 -0.268", "H 2.855 0.953 -0.758", "H -0.717 1.119 -3.333", "H 1.308 -0.864 -0.417", "H 1.237 -2.443 -1.300", "H 2.384 -2.115 -0.083", "H 1.665 0.462 1.347", "H 1.833 0.579 2.876", "H -0.843 -2.195 -1.539", "H -1.202 -0.707 -1.903"]}, "run_times": ["search by a learned potential (OrbMol-v2) plus a model of solvation (31 atoms): 1,033 s on 32 vCPUs (AMD EPYC).", "convergence of saddles, with the descents to their ends, by B3LYP-D4 in C-PCM water, in PySCF, 26 runs (31 atoms): 355 to 1,985 s each on 16 vCPUs (AMD EPYC, Intel Xeon).", "relaxation of the lowest candidates by B3LYP-D4 in C-PCM water, in PySCF, 10 runs (31 atoms): 125 to 970 s each on 16 vCPUs (AMD EPYC, Intel Xeon).", "search by a learned potential (OrbMol-v2) plus a model of solvation, 6 runs (11 to 31 atoms): 76 to 5,567 s each on 16 vCPUs (AMD EPYC, Intel Xeon).", "vibrations by B3LYP-D4 in C-PCM water, in PySCF, 20 runs (31 atoms): 777 to 2,672 s each on 32 vCPUs (AMD EPYC, Intel Xeon).", "def2-TZVPD single points in PySCF, in four functionals in SMD water, and in ωB97M-V also in C-PCM and a vacuum, 28 runs (31 atoms): 766 to 1,486 s each on 8 vCPUs (AMD EPYC, Intel Xeon).", "relaxation of the lowest candidates by B3LYP-D4 in C-PCM water, in PySCF (19 atoms): 281 s on 8 vCPUs (AMD EPYC).", "vibrations by B3LYP-D4 in C-PCM water, in PySCF (19 atoms): 412 s on 16 vCPUs (Intel Xeon).", "relaxation of the lowest candidates by B3LYP-D4 in C-PCM water, in PySCF, 7 runs (2 to 12 atoms): 12 to 130 s each on 4 vCPUs (AMD EPYC, Intel Xeon).", "vibrations by B3LYP-D4 in C-PCM water, in PySCF, 6 runs (2 to 12 atoms): 7 to 189 s each on 4 vCPUs (AMD EPYC, Intel Xeon).", "def2-TZVPD single points in PySCF, in four functionals in SMD water, and in ωB97M-V also in C-PCM and a vacuum, 6 runs (2 to 19 atoms): 11 to 623 s each on 4 vCPUs (AMD EPYC, Intel Xeon).", "search by a learned potential (OrbMol-v2) plus a model of solvation, 2 runs (2 to 10 atoms): 11 to 153 s each on 4 vCPUs (AMD EPYC)."]}